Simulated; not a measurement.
{"formula": "Y4Ga5Si2", "space_group": "P2/m", "property": "orbital make-up of the electronic states", "method": {"name": "r²SCAN, with Löwdin's projections of the states", "program": "our DFT code", "known_error": "In our tests on 61 crystals, our DFT code and VASP agreed within 0.05 eV on a centre and 1 point on a share nine times in ten, but another choice of orbitals often changes a share by 10 to 60% of itself, and typically moves a centre by 0.1 eV, or by 0.3 for an early metal's d and 0.7 for a metal's p."}, "notes": ["Our DFT code projects the states on free atoms' orbitals, made orthogonal by Löwdin's method, and our own script averages over energy, so counts and shares are approximate.", "A shell's centre is the mean energy of the middle 80% of its filled states, over all its element's atoms, and its marks are the means around their 10% and 90% points. Its count includes its share of the bonds, so a formally empty shell has one too.", "Energies are from the Fermi level, and states are counted down to −17 eV. A shell may have gaps between its marks, so its centre is a mean and needn't be a level. Weight in a distant band can pull a mark far out, and the centre too.", "Densities of states are of both spins, and are converged to about 5%, except beside narrow peaks and in dips. Those at the Fermi level are averaged over about 0.1 eV, so beside a steep edge they take in its tail.", "The rest of the states lies in shells that aren't named, such as most elements' outer s, or in no orbital, as between the atoms. Most metals' empty p shells aren't projected on, so their neighbours' counts and shares take in part of that weight.", "The d shell of Y is wide enough to take in part of the neighbours' states, so its weight in the filled states and at the Fermi level can be too high."], "values": {"filled_shells": {"Y 4d": {"electrons_per_atom": 2.1, "centre_eV": -2.08, "lower_mark_eV": -6.9, "upper_mark_eV": -0.3}, "Ga 4s": {"electrons_per_atom": 1.1, "centre_eV": -6.34, "lower_mark_eV": -9.2, "upper_mark_eV": -1.9}, "Ga 4p": {"electrons_per_atom": 2.2, "centre_eV": -2.65, "lower_mark_eV": -7.2, "upper_mark_eV": -0.6}, "Si 3p": {"electrons_per_atom": 2.9, "centre_eV": -3.52, "lower_mark_eV": -7.5, "upper_mark_eV": -1.3}}, "states_at_the_fermi_level_per_eV_per_atom": 0.47, "mean_states_per_eV_per_atom_in_ranges_from_the_fermi_level": {"−1.5 to 0 eV": 0.58, "−0.3 to 0 eV": 0.51, "0 to 0.3 eV": 0.41, "0 to 1.5 eV": 0.32}, "shares_at_the_fermi_level_percent": {"Y 4d": 53, "Ga 4p": 30, "Si 3p": 7, "Ga 4s": 5, "the rest": 4}, "states_at_the_fermi_level_per_eV_per_atom_of_its_element": {"Y 4d": 0.69, "Ga 4s": 0.053, "Ga 4p": 0.32, "Si 3p": 0.17}}, "structure": {"cell": {"a": 6.894, "b": 4.251, "c": 7.885, "beta": 89.66}, "sites": [["Y", "2m", 0.2538, 0, 0.6127], ["Y", "2m", 0.2791, 0, 0.1368], ["Ga", "1b", 0, 0.5, 0], ["Ga", "2n", 0.0614, 0.5, 0.3453], ["Ga", "2n", 0.3735, 0.5, 0.8808], ["Si", "2n", 0.419, 0.5, 0.3715]], "relaxed_in": "r²SCAN", "starting_structure": "a calculated one from the Alexandria database"}, "ground_state": {"method": "r²SCAN", "program": "our DFT code", "energy_above_hull_meV_per_atom": 76, "magnetic_order": "none"}, "notes_on_the_results": {"notes": ["Within 1.5 eV of the Fermi level the density of states, per eV and atom and averaged over about 0.1 eV, is highest (0.71) at −0.75 eV. Within 1.5 eV of the Fermi level it is lowest (0.19) at +0.80 eV."]}, "run_times": {"this_property": ["Our DFT code, r²SCAN single point with density of states (11 atoms, 200 k-points, 1,440-point k-mesh for the density of states): 30 s on 16 vCPUs (AMD EPYC)."]}}